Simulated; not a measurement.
{"material": "amorphous BeHfO₃ on 4H-SiC", "family": "amorphous insulators on GaN and silicon carbide", "design": {"channel": "4H-SiC", "host": "Hf", "guest": "Be", "share": 0.5, "nitrogen": 0}, "what": "one periodic stack of amorphous BeHfO₃ and 4H-SiC(0001), with two interfaces", "formula": "Be22Hf22C120H24O78Si120", "method": "Quenched from the melt with the learned potential PET-MAD, and partly relaxed in r²SCAN with the channel's inner planes held. The barriers use this stack's line-up, HSE06 edges for the channel, and dielectric-dependent PBE0 edges for the vibrating glass. The channel is two mirrored halves, whose backs are capped with hydrogen and face each other across a gap.", "check_against_measurements": {"summary": "Barriers for holes were compared with 18 photoemission values from three groups, mostly of simple oxides on GaN. A change of insulator within one group's values was 0.63 eV off, against 1.03 eV for predicting no change, but among the metal oxides alone it was hardly better than predicting no change. Barriers for electrons failed the same check (1.6 eV off, no better than no change), and oxynitrides, the interface's own dipole and the other properties are unchecked.", "properties": {"barrier for holes": {"bar": "missed, with an error in a change of 0.63 eV, where 0.5 was allowed and predicting no change gives 1.03", "least_change_taken_as_resolved": "0.65 eV"}}, "failed": {"barrier for electrons": "an error in a change of 1.63 eV, against a bar of 0.50 and 1.60 for predicting no change"}}, "known_limit": "Against 12 measured cases on GaN and SiC, ten of this method's conduction edges were within about 0.8 eV, as often high as low. MgO's was about 3 eV too low, and that of an oxide of Al and Ti 1.5 eV too high. So a change in the barrier for electrons between insulators was no better than predicting none.", "caveats": ["By our own rule, a cell is partly crystallised if its cations' strongest Bragg peak is over half a perfect crystal's. Glassy ones have 0.15 to 0.4 of it, and some lie between.", "The hybrid's gaps of these glasses can miss those of real films by about 2 eV either way. Silica's is 9.9 eV against a measured 8.9 (Afanas'ev and Stesmans, 2000), and MgO's barriers on GaN are 2.3 eV for holes and 0.1 for electrons, against a measured 1.2 and 2.8 (Supardan and colleagues, 2019)."], "against_photoemission": "This very pair wasn't compared. In the check's Al₂Hf₂O₇ on 4H-SiC, the insulator's conduction edge over the channel's valence edge is 0.24 eV below one group's measured value, and the barrier for holes is 1.01 eV above one group's measured value. In the check's HfO₂ on 4H-SiC, the insulator's conduction edge over the channel's valence edge is 0.23 eV above one group's measured value, and the barrier for holes is 0.57 eV above one group's measured value. This design may miss by another amount.", "quench_ps": 13.8, "partly_crystallised": false, "strongest_bragg_peak_of_the_cations": 0.166, "barriers_ev": {"electrons": 1.216, "holes": 2.192}, "r2scan_gap_at_one_k_point_ev": 2.929, "largest_force_left_ev_angstrom": 0.077, "structure_from_learned_potential": {"lattice_angstrom": [[9.228, 5.328, 0.0], [-9.228, 5.328, 0.0], [0.0, 0.0, 43.518]], "sites_fractional": [["Si", 0.9988, 0.5001, 0.6292], ["Si", 0.1639, 0.8302, 0.6319], ["Si", 0.9966, 0.9997, 0.632], ["Si", 0.1635, 0.332, 0.6294], ["Si", 0.333, 0.6653, 0.631], ["Si", 0.3319, 0.1669, 0.631], ["Si", 0.5046, 0.4956, 0.6298], ["Si", 0.6662, 0.8325, 0.6309], ["Si", 0.4948, 0.9961, 0.63], ["Si", 0.6679, 0.3319, 0.6283], ["Si", 0.8349, 0.6656, 0.6295], ["Si", 0.8256, 0.1607, 0.6272], ["C", 0.1673, 0.6657, 0.616], ["C", 0.3287, 0.9982, 0.6164], ["C", 0.1635, 0.1649, 0.6164], ["C", 0.3352, 0.4987, 0.6168], ["C", 0.4986, 0.8303, 0.6161], ["C", 0.4996, 0.3295, 0.6148], ["C", 0.667, 0.6658, 0.6162], ["C", 0.8319, 0.9968, 0.6152], ["C", 0.6609, 0.1632, 0.6144], ["C", 0.8337, 0.4998, 0.6143], ["C", 0.9995, 0.8342, 0.6167], ["C", 0.9966, 0.3313, 0.6152], ["Si", 0.1671, 0.6669, 0.5723], ["Si", 0.3322, 0.9996, 0.5726], ["Si", 0.1658, 0.1659, 0.5724], ["Si", 0.334, 0.5001, 0.5724], ["Si", 0.4995, 0.8325, 0.5723], ["Si", 0.4997, 0.3324, 0.5717], ["Si", 0.6666, 0.6666, 0.5722], ["Si", 0.8333, 0.999, 0.5719], ["Si", 0.665, 0.166, 0.5714], ["Si", 0.8335, 0.5002, 0.5714], ["Si", 0.0002, 0.8339, 0.5726], ["Si", 0.9995, 0.3332, 0.5717], ["C", 0.1667, 0.5, 0.5575], ["C", 0.3333, 0.8333, 0.5575], ["C", 0.1667, 1.0, 0.5575], ["C", 0.3333, 0.3333, 0.5575], ["C", 0.5, 0.6667, 0.5575], ["C", 0.5, 0.1667, 0.5575], ["C", 0.6667, 0.5, 0.5575], ["C", 0.8333, 0.8333, 0.5575], ["C", 0.6667, 1.0, 0.5575], ["C", 0.8333, 0.3333, 0.5575], ["C", 0.0, 0.6667, 0.5575], ["C", 0.0, 0.1667, 0.5575], ["Si", 0.1667, 0.5, 0.514], ["Si", 0.3333, 0.8333, 0.514], ["Si", 0.1667, 1.0, 0.514], ["Si", 0.3333, 0.3333, 0.514], ["Si", 0.5, 0.6667, 0.514], ["Si", 0.5, 0.1667, 0.514], ["Si", 0.6667, 0.5, 0.514], ["Si", 0.8333, 0.8333, 0.514], ["Si", 0.6667, 1.0, 0.514], ["Si", 0.8333, 0.3333, 0.514], ["Si", 0.0, 0.6667, 0.514], ["Si", 0.0, 0.1667, 0.514], ["C", 0.1667, 0.6667, 0.4995], ["C", 0.3333, 0.0, 0.4995], ["C", 0.1667, 0.1667, 0.4995], ["C", 0.3333, 0.5, 0.4995], ["C", 0.5, 0.8333, 0.4995], ["C", 0.5, 0.3333, 0.4995], ["C", 0.6667, 0.6667, 0.4995], ["C", 0.8333, 0.0, 0.4995], ["C", 0.6667, 0.1667, 0.4995], ["C", 0.8333, 0.5, 0.4995], ["C", 0.0, 0.8333, 0.4995], ["C", 0.0, 0.3333, 0.4995], ["Si", 0.1667, 0.6667, 0.4561], ["Si", 0.3333, 0.0, 0.4561], ["Si", 0.1667, 0.1667, 0.4561], ["Si", 0.3333, 0.5, 0.4561], ["Si", 0.5, 0.8333, 0.4561], ["Si", 0.5, 0.3333, 0.4561], ["Si", 0.6667, 0.6667, 0.4561], ["Si", 0.8333, 0.0, 0.4561], ["Si", 0.6667, 0.1667, 0.4561], ["Si", 0.8333, 0.5, 0.4561], ["Si", 0.0, 0.8333, 0.4561], ["Si", 0.0, 0.3333, 0.4561], ["C", 1.0, 0.5, 0.4418], ["C", 0.1667, 0.8333, 0.4418], ["C", 0.0, 0.0, 0.4418], ["C", 0.1667, 0.3333, 0.4418], ["C", 0.3333, 0.6667, 0.4418], ["C", 0.3333, 0.1667, 0.4418], ["C", 0.5, 0.5, 0.4418], ["C", 0.6667, 0.8333, 0.4418], ["C", 0.5, 1.0, 0.4418], ["C", 0.6667, 0.3333, 0.4418], ["C", 0.8333, 0.6667, 0.4418], ["C", 0.8333, 0.1667, 0.4418], ["Si", 1.0, 0.5, 0.3983], ["Si", 0.1667, 0.8333, 0.3983], ["Si", 0.0, 0.0, 0.3983], ["Si", 0.1667, 0.3333, 0.3983], ["Si", 0.3333, 0.6667, 0.3983], ["Si", 0.3333, 0.1667, 0.3983], ["Si", 0.5, 0.5, 0.3983], ["Si", 0.6667, 0.8333, 0.3983], ["Si", 0.5, 1.0, 0.3983], ["Si", 0.6667, 0.3333, 0.3983], ["Si", 0.8333, 0.6667, 0.3983], ["Si", 0.8333, 0.1667, 0.3983], ["C", 0.1667, 0.6667, 0.3838], ["C", 0.3333, 0.0, 0.3838], ["C", 0.1667, 0.1667, 0.3838], ["C", 0.3333, 0.5, 0.3838], ["C", 0.5, 0.8333, 0.3838], ["C", 0.5, 0.3333, 0.3838], ["C", 0.6667, 0.6667, 0.3838], ["C", 0.8333, 0.0, 0.3838], ["C", 0.6667, 0.1667, 0.3838], ["C", 0.8333, 0.5, 0.3838], ["C", 0.0, 0.8333, 0.3838], ["C", 0.0, 0.3333, 0.3838], ["H", 0.1667, 0.6667, 0.3592], ["H", 0.3333, 0.0, 0.3592], ["H", 0.1667, 0.1667, 0.3592], ["H", 0.3333, 0.5, 0.3592], ["H", 0.5, 0.8333, 0.3592], ["H", 0.5, 0.3333, 0.3592], ["H", 0.6667, 0.6667, 0.3592], ["H", 0.8333, 0.0, 0.3592], ["H", 0.6667, 0.1667, 0.3592], ["H", 0.8333, 0.5, 0.3592], ["H", 0.0, 0.8333, 0.3592], ["H", 0.0, 0.3333, 0.3592], ["Si", 0.004, 0.506, 0.0024], ["Si", 0.1741, 0.8391, 0.9981], ["Si", 0.0072, 0.0076, 0.9999], ["Si", 0.1681, 0.3397, 0.0011], ["Si", 0.3327, 0.6676, 0.9989], ["Si", 0.3329, 0.1696, 0.9997], ["Si", 0.4999, 0.5054, 0.9987], ["Si", 0.6773, 0.8375, 0.9984], ["Si", 0.5005, 0.0125, 0.9982], ["Si", 0.6753, 0.3442, 0.9986], ["Si", 0.8378, 0.6703, 0.0017], ["Si", 0.8358, 0.1675, 0.9987], ["C", 0.1718, 0.673, 0.0144], ["C", 0.3345, 0.003, 0.0148], ["C", 0.1688, 0.1729, 0.0148], ["C", 0.3347, 0.5049, 0.0148], ["C", 0.5046, 0.8391, 0.0103], ["C", 0.5033, 0.3383, 0.0127], ["C", 0.6696, 0.6699, 0.014], ["C", 0.8381, 0.0037, 0.0143], ["C", 0.6708, 0.1722, 0.0128], ["C", 0.838, 0.5059, 0.0161], ["C", 0.0064, 0.8393, 0.0133], ["C", 0.9988, 0.3353, 0.0144], ["Si", 0.168, 0.6683, 0.0579], ["Si", 0.3334, 0.0001, 0.0577], ["Si", 0.1669, 0.1676, 0.058], ["Si", 0.3336, 0.5008, 0.0579], ["Si", 0.5009, 0.8345, 0.0565], ["Si", 0.5007, 0.3342, 0.0569], ["Si", 0.6669, 0.6671, 0.0576], ["Si", 0.8341, 0.0006, 0.0577], ["Si", 0.6673, 0.1676, 0.057], ["Si", 0.8335, 0.5006, 0.0585], ["Si", 0.0018, 0.8348, 0.0575], ["Si", 0.9991, 0.333, 0.0579], ["C", 0.1667, 0.5, 0.0722], ["C", 0.3333, 0.8333, 0.0722], ["C", 0.1667, 1.0, 0.0722], ["C", 0.3333, 0.3333, 0.0722], ["C", 0.5, 0.6667, 0.0722], ["C", 0.5, 0.1667, 0.0722], ["C", 0.6667, 0.5, 0.0722], ["C", 0.8333, 0.8333, 0.0722], ["C", 0.6667, 1.0, 0.0722], ["C", 0.8333, 0.3333, 0.0722], ["C", 0.0, 0.6667, 0.0722], ["C", 0.0, 0.1667, 0.0722], ["Si", 0.1667, 0.5, 0.1157], ["Si", 0.3333, 0.8333, 0.1157], ["Si", 0.1667, 1.0, 0.1157], ["Si", 0.3333, 0.3333, 0.1157], ["Si", 0.5, 0.6667, 0.1157], ["Si", 0.5, 0.1667, 0.1157], ["Si", 0.6667, 0.5, 0.1157], ["Si", 0.8333, 0.8333, 0.1157], ["Si", 0.6667, 1.0, 0.1157], ["Si", 0.8333, 0.3333, 0.1157], ["Si", 0.0, 0.6667, 0.1157], ["Si", 0.0, 0.1667, 0.1157], ["C", 0.1667, 0.6667, 0.1302], ["C", 0.3333, 0.0, 0.1302], ["C", 0.1667, 0.1667, 0.1302], ["C", 0.3333, 0.5, 0.1302], ["C", 0.5, 0.8333, 0.1302], ["C", 0.5, 0.3333, 0.1302], ["C", 0.6667, 0.6667, 0.1302], ["C", 0.8333, 0.0, 0.1302], ["C", 0.6667, 0.1667, 0.1302], ["C", 0.8333, 0.5, 0.1302], ["C", 0.0, 0.8333, 0.1302], ["C", 0.0, 0.3333, 0.1302], ["Si", 0.1667, 0.6667, 0.1736], ["Si", 0.3333, 0.0, 0.1736], ["Si", 0.1667, 0.1667, 0.1736], ["Si", 0.3333, 0.5, 0.1736], ["Si", 0.5, 0.8333, 0.1736], ["Si", 0.5, 0.3333, 0.1736], ["Si", 0.6667, 0.6667, 0.1736], ["Si", 0.8333, 0.0, 0.1736], ["Si", 0.6667, 0.1667, 0.1736], ["Si", 0.8333, 0.5, 0.1736], ["Si", 0.0, 0.8333, 0.1736], ["Si", 0.0, 0.3333, 0.1736], ["C", 1.0, 0.5, 0.1879], ["C", 0.1667, 0.8333, 0.1879], ["C", 0.0, 0.0, 0.1879], ["C", 0.1667, 0.3333, 0.1879], ["C", 0.3333, 0.6667, 0.1879], ["C", 0.3333, 0.1667, 0.1879], ["C", 0.5, 0.5, 0.1879], ["C", 0.6667, 0.8333, 0.1879], ["C", 0.5, 1.0, 0.1879], ["C", 0.6667, 0.3333, 0.1879], ["C", 0.8333, 0.6667, 0.1879], ["C", 0.8333, 0.1667, 0.1879], ["Si", 1.0, 0.5, 0.2314], ["Si", 0.1667, 0.8333, 0.2314], ["Si", 0.0, 0.0, 0.2314], ["Si", 0.1667, 0.3333, 0.2314], ["Si", 0.3333, 0.6667, 0.2314], ["Si", 0.3333, 0.1667, 0.2314], ["Si", 0.5, 0.5, 0.2314], ["Si", 0.6667, 0.8333, 0.2314], ["Si", 0.5, 1.0, 0.2314], ["Si", 0.6667, 0.3333, 0.2314], ["Si", 0.8333, 0.6667, 0.2314], ["Si", 0.8333, 0.1667, 0.2314], ["C", 0.1667, 0.6667, 0.2459], ["C", 0.3333, 0.0, 0.2459], ["C", 0.1667, 0.1667, 0.2459], ["C", 0.3333, 0.5, 0.2459], ["C", 0.5, 0.8333, 0.2459], ["C", 0.5, 0.3333, 0.2459], ["C", 0.6667, 0.6667, 0.2459], ["C", 0.8333, 0.0, 0.2459], ["C", 0.6667, 0.1667, 0.2459], ["C", 0.8333, 0.5, 0.2459], ["C", 0.0, 0.8333, 0.2459], ["C", 0.0, 0.3333, 0.2459], ["H", 0.1667, 0.6667, 0.2705], ["H", 0.3333, 0.0, 0.2705], ["H", 0.1667, 0.1667, 0.2705], ["H", 0.3333, 0.5, 0.2705], ["H", 0.5, 0.8333, 0.2705], ["H", 0.5, 0.3333, 0.2705], ["H", 0.6667, 0.6667, 0.2705], ["H", 0.8333, 0.0, 0.2705], ["H", 0.6667, 0.1667, 0.2705], ["H", 0.8333, 0.5, 0.2705], ["H", 0.0, 0.8333, 0.2705], ["H", 0.0, 0.3333, 0.2705], ["O", 0.1528, 0.815, 0.6692], ["Hf", 0.8455, 0.3229, 0.6931], ["O", 0.9897, 0.7849, 0.8192], ["O", 0.918, 0.6821, 0.7491], ["O", 0.574, 0.2819, 0.7721], ["O", 0.7432, 0.816, 0.8428], ["O", 0.8821, 0.3817, 0.8572], ["O", 0.6872, 0.3491, 0.6664], ["O", 0.384, 0.0025, 0.733], ["O", 0.1377, 0.5236, 0.8935], ["O", 0.12, 0.64, 0.7903], ["O", 0.3284, 0.7982, 0.9045], ["O", 0.5645, 0.7976, 0.7823], ["Be", 0.4987, 0.8699, 0.903], ["Hf", 0.7673, 0.4164, 0.8892], ["Hf", 0.876, 0.827, 0.9327], ["O", 0.7405, 0.7297, 0.8967], ["O", 0.6759, 0.8418, 0.6684], ["Be", 0.2124, 0.9148, 0.7402], ["O", 0.708, 0.5079, 0.7155], ["O", 0.1547, 0.343, 0.9638], ["Hf", 0.2039, 0.0738, 0.8784], ["O", 0.9749, 0.2458, 0.8931], ["O", 0.4806, 0.9792, 0.6668], ["Be", 0.6801, 0.7737, 0.7607], ["Hf", 0.9045, 0.7803, 0.8619], ["Be", 0.456, 0.6622, 0.7605], ["Hf", 0.2094, 0.8455, 0.8144], ["O", 0.8314, 0.6474, 0.6675], ["O", 0.2645, 0.9984, 0.8451], ["O", 0.3182, 0.5214, 0.7752], ["Be", 0.8959, 0.0914, 0.8781], ["Be", 0.4101, 0.5849, 0.9441], ["O", 0.4123, 0.5878, 0.9092], ["Be", 0.6592, 0.7803, 0.8748], ["O", 0.1443, 0.174, 0.7157], ["O", 0.3759, 0.7136, 0.7374], ["Hf", 0.9201, 0.217, 0.8045], ["O", 0.3517, 0.0802, 0.9099], ["Be", 0.4162, 0.3272, 0.6857], ["O", 0.3107, 0.1474, 0.9635], ["Hf", 0.9538, 0.8695, 0.771], ["O", 0.838, 0.1477, 0.9603], ["Be", 0.0255, 0.3765, 0.8704], ["O", 0.0095, 0.0113, 0.9612], ["O", 0.1764, 0.9255, 0.7749], ["Hf", 0.9412, 0.5367, 0.8224], ["Be", 0.6874, 0.4973, 0.6797], ["O", 0.9892, 0.0043, 0.6703], ["Hf", 0.7871, 0.456, 0.756], ["O", 0.7144, 0.2627, 0.7292], ["Be", 0.8542, 0.5167, 0.9521], ["Hf", 0.5775, 0.1054, 0.755], ["O", 0.1924, 0.8424, 0.9593], ["Hf", 0.3928, 0.8536, 0.7037], ["O", 0.5424, 0.825, 0.8715], ["O", 0.9964, 0.0171, 0.8608], ["O", 0.6425, 0.219, 0.9098], ["O", 0.1818, 0.7485, 0.725], ["Be", 0.4807, 0.3282, 0.7905], ["O", 0.3136, 0.6479, 0.9601], ["O", 0.3679, 0.539, 0.8501], ["O", 0.4279, 0.3711, 0.7196], ["Hf", 0.1695, 0.5762, 0.7512], ["Be", 0.4989, 0.2182, 0.9062], ["O", 0.3246, 0.6557, 0.6701], ["Be", 0.2364, 0.5012, 0.6846], ["O", 0.8491, 0.6676, 0.9634], ["O", 0.8034, 0.1515, 0.6643], ["O", 0.5142, 0.4682, 0.8081], ["O", 0.9307, 0.0236, 0.7993], ["O", 0.9268, 0.2041, 0.7118], ["Be", 0.7463, 0.989, 0.9402], ["O", 0.3146, 0.2518, 0.7847], ["O", 0.9925, 0.4972, 0.6672], ["Hf", 0.1527, 0.6514, 0.9302], ["O", 0.865, 0.0032, 0.9137], ["Be", 0.8861, 0.9859, 0.8334], ["O", 0.3316, 0.1841, 0.6683], ["O", 0.757, 0.7347, 0.7867], ["O", 0.7141, 0.8468, 0.9608], ["O", 0.0809, 0.9121, 0.7195], ["Hf", 0.2793, 0.3859, 0.8153], ["Be", 0.1033, 0.0357, 0.6974], ["Hf", 0.6055, 0.9021, 0.8209], ["O", 0.5692, 0.6356, 0.7425], ["O", 0.8075, 0.5686, 0.8567], ["O", 0.1642, 0.3499, 0.6673], ["O", 0.3938, 0.8328, 0.8263], ["Be", 0.0881, 0.2719, 0.7009], ["O", 0.8907, 0.3776, 0.7873], ["Be", 0.6023, 0.1, 0.9344], ["O", 0.8198, 0.8983, 0.7391], ["Hf", 0.2562, 0.3191, 0.7475], ["O", 0.2882, 0.2637, 0.8517], ["O", 0.189, 0.4391, 0.7177], ["Hf", 0.9894, 0.6969, 0.7042], ["Hf", 0.305, 0.6783, 0.866], ["O", 0.4878, 0.0471, 0.9613], ["O", 0.526, 0.4769, 0.6674], ["O", 0.0358, 0.865, 0.9005], ["Hf", 0.7863, 0.9867, 0.7016], ["O", 0.2221, 0.2465, 0.9086], ["O", 0.678, 0.0818, 0.7931], ["Hf", 0.0407, 0.1975, 0.9327], ["O", 0.612, 0.9695, 0.9242], ["O", 0.0059, 0.5237, 0.9647], ["Be", 0.3294, 0.0309, 0.9463], ["O", 0.7115, 0.3776, 0.9623], ["Hf", 0.3859, 0.4169, 0.8864], ["Be", 0.6727, 0.5851, 0.802], ["O", 0.9142, 0.5581, 0.9172], ["O", 0.609, 0.9747, 0.7209], ["O", 0.963, 0.4935, 0.7257], ["O", 0.7726, 0.5193, 0.7989], ["O", 0.1275, 0.6804, 0.8486], ["O", 0.0821, 0.3552, 0.835], ["O", 0.0927, 0.2914, 0.7773], ["Be", 0.5702, 0.5172, 0.7252], ["O", 0.8097, 0.0774, 0.8445], ["O", 0.5469, 0.3731, 0.8917], ["O", 0.4892, 0.5251, 0.9623]]}, "structure_after_r2scan": {"lattice_angstrom": [[9.228, 5.328, 0.0], [-9.228, 5.328, 0.0], [0.0, 0.0, 43.518]], "sites_fractional": [["Si", 0.9978, 0.4983, 0.6292], ["Si", 0.1626, 0.8285, 0.6315], ["Si", 0.9959, 0.998, 0.6317], ["Si", 0.1625, 0.3301, 0.6294], ["Si", 0.3318, 0.6636, 0.6311], ["Si", 0.3307, 0.1648, 0.6308], ["Si", 0.5036, 0.4939, 0.63], ["Si", 0.6654, 0.8312, 0.631], ["Si", 0.4936, 0.9942, 0.6302], ["Si", 0.667, 0.3301, 0.6282], ["Si", 0.8336, 0.664, 0.6295], ["Si", 0.825, 0.1591, 0.6274], ["C", 0.1665, 0.6641, 0.616], ["C", 0.3282, 0.9968, 0.6164], ["C", 0.1629, 0.1637, 0.6163], ["C", 0.3344, 0.4971, 0.617], ["C", 0.4977, 0.8288, 0.6162], ["C", 0.4988, 0.3283, 0.6148], ["C", 0.6659, 0.6644, 0.6163], ["C", 0.8313, 0.9957, 0.6152], ["C", 0.6603, 0.1616, 0.6145], ["C", 0.8329, 0.4985, 0.6143], ["C", 0.9983, 0.8325, 0.6165], ["C", 0.996, 0.3297, 0.6152], ["Si", 0.1669, 0.6666, 0.5723], ["Si", 0.3321, 0.9994, 0.5726], ["Si", 0.1656, 0.1656, 0.5724], ["Si", 0.334, 0.4998, 0.5725], ["Si", 0.4994, 0.8322, 0.5724], ["Si", 0.4996, 0.332, 0.5718], ["Si", 0.6664, 0.6664, 0.5723], ["Si", 0.8332, 0.9988, 0.5719], ["Si", 0.6648, 0.1656, 0.5715], ["Si", 0.8335, 0.5, 0.5715], ["Si", 0.9998, 0.8335, 0.5725], ["Si", 0.9993, 0.3328, 0.5718], ["C", 0.1667, 0.5, 0.5575], ["C", 0.3333, 0.8333, 0.5575], ["C", 0.1667, 1.0, 0.5575], ["C", 0.3333, 0.3333, 0.5575], ["C", 0.5, 0.6667, 0.5575], ["C", 0.5, 0.1667, 0.5575], ["C", 0.6667, 0.5, 0.5575], ["C", 0.8333, 0.8333, 0.5575], ["C", 0.6667, 1.0, 0.5575], ["C", 0.8333, 0.3333, 0.5575], ["C", 0.0, 0.6667, 0.5575], ["C", 0.0, 0.1667, 0.5575], ["Si", 0.1667, 0.5, 0.514], ["Si", 0.3333, 0.8333, 0.514], ["Si", 0.1667, 1.0, 0.514], ["Si", 0.3333, 0.3333, 0.514], ["Si", 0.5, 0.6667, 0.514], ["Si", 0.5, 0.1667, 0.514], ["Si", 0.6667, 0.5, 0.514], ["Si", 0.8333, 0.8333, 0.514], ["Si", 0.6667, 1.0, 0.514], ["Si", 0.8333, 0.3333, 0.514], ["Si", 0.0, 0.6667, 0.514], ["Si", 0.0, 0.1667, 0.514], ["C", 0.1667, 0.6667, 0.4995], ["C", 0.3333, 0.0, 0.4995], ["C", 0.1667, 0.1667, 0.4995], ["C", 0.3333, 0.5, 0.4995], ["C", 0.5, 0.8333, 0.4995], ["C", 0.5, 0.3333, 0.4995], ["C", 0.6667, 0.6667, 0.4995], ["C", 0.8333, 0.0, 0.4995], ["C", 0.6667, 0.1667, 0.4995], ["C", 0.8333, 0.5, 0.4995], ["C", 0.0, 0.8333, 0.4995], ["C", 0.0, 0.3333, 0.4995], ["Si", 0.1667, 0.6667, 0.4561], ["Si", 0.3333, 0.0, 0.4561], ["Si", 0.1667, 0.1667, 0.4561], ["Si", 0.3333, 0.5, 0.4561], ["Si", 0.5, 0.8333, 0.4561], ["Si", 0.5, 0.3333, 0.4561], ["Si", 0.6667, 0.6667, 0.4561], ["Si", 0.8333, 0.0, 0.4561], ["Si", 0.6667, 0.1667, 0.4561], ["Si", 0.8333, 0.5, 0.4561], ["Si", 0.0, 0.8333, 0.4561], ["Si", 0.0, 0.3333, 0.4561], ["C", 1.0, 0.5, 0.4418], ["C", 0.1667, 0.8333, 0.4418], ["C", 0.0, 0.0, 0.4418], ["C", 0.1667, 0.3333, 0.4418], ["C", 0.3333, 0.6667, 0.4418], ["C", 0.3333, 0.1667, 0.4418], ["C", 0.5, 0.5, 0.4418], ["C", 0.6667, 0.8333, 0.4418], ["C", 0.5, 1.0, 0.4418], ["C", 0.6667, 0.3333, 0.4418], ["C", 0.8333, 0.6667, 0.4418], ["C", 0.8333, 0.1667, 0.4418], ["Si", 1.0, 0.5, 0.3983], ["Si", 0.1667, 0.8333, 0.3983], ["Si", 0.0, 0.0, 0.3983], ["Si", 0.1667, 0.3333, 0.3983], ["Si", 0.3333, 0.6667, 0.3983], ["Si", 0.3333, 0.1667, 0.3983], ["Si", 0.5, 0.5, 0.3983], ["Si", 0.6667, 0.8333, 0.3983], ["Si", 0.5, 1.0, 0.3983], ["Si", 0.6667, 0.3333, 0.3983], ["Si", 0.8333, 0.6667, 0.3983], ["Si", 0.8333, 0.1667, 0.3983], ["C", 0.1667, 0.6667, 0.3838], ["C", 0.3333, 0.0, 0.3838], ["C", 0.1667, 0.1667, 0.3838], ["C", 0.3333, 0.5, 0.3838], ["C", 0.5, 0.8333, 0.3838], ["C", 0.5, 0.3333, 0.3838], ["C", 0.6667, 0.6667, 0.3838], ["C", 0.8333, 0.0, 0.3838], ["C", 0.6667, 0.1667, 0.3838], ["C", 0.8333, 0.5, 0.3838], ["C", 0.0, 0.8333, 0.3838], ["C", 0.0, 0.3333, 0.3838], ["H", 0.1667, 0.6667, 0.3592], ["H", 0.3333, 0.0, 0.3592], ["H", 0.1667, 0.1667, 0.3592], ["H", 0.3333, 0.5, 0.3592], ["H", 0.5, 0.8333, 0.3592], ["H", 0.5, 0.3333, 0.3592], ["H", 0.6667, 0.6667, 0.3592], ["H", 0.8333, 0.0, 0.3592], ["H", 0.6667, 0.1667, 0.3592], ["H", 0.8333, 0.5, 0.3592], ["H", 0.0, 0.8333, 0.3592], ["H", 0.0, 0.3333, 0.3592], ["Si", 0.0024, 0.5036, 0.0023], ["Si", 0.1725, 0.8368, 0.9985], ["Si", 0.0054, 0.0048, 0.0], ["Si", 0.1668, 0.3372, 0.0011], ["Si", 0.3311, 0.665, 0.9989], ["Si", 0.3322, 0.168, 0.9997], ["Si", 0.4986, 0.5033, 0.9989], ["Si", 0.6753, 0.8349, 0.9986], ["Si", 0.4989, 0.0096, 0.9984], ["Si", 0.6733, 0.3416, 0.9986], ["Si", 0.836, 0.6679, 0.002], ["Si", 0.8338, 0.1649, 0.9989], ["C", 0.1704, 0.6707, 0.0144], ["C", 0.3335, 0.0014, 0.0149], ["C", 0.1678, 0.1708, 0.0148], ["C", 0.3333, 0.5026, 0.0149], ["C", 0.5031, 0.8371, 0.0102], ["C", 0.5021, 0.3365, 0.0127], ["C", 0.6682, 0.6678, 0.0142], ["C", 0.8366, 0.0016, 0.0144], ["C", 0.6694, 0.1701, 0.0129], ["C", 0.8366, 0.5036, 0.0161], ["C", 0.0048, 0.8371, 0.0135], ["C", 0.9979, 0.3335, 0.0143], ["Si", 0.1678, 0.6679, 0.0578], ["Si", 0.3332, 0.9998, 0.0577], ["Si", 0.1667, 0.1672, 0.0579], ["Si", 0.3332, 0.5003, 0.0579], ["Si", 0.5005, 0.834, 0.0565], ["Si", 0.5004, 0.3339, 0.0569], ["Si", 0.6666, 0.6667, 0.0577], ["Si", 0.8339, 0.0003, 0.0577], ["Si", 0.667, 0.1672, 0.057], ["Si", 0.8334, 0.5002, 0.0585], ["Si", 0.0015, 0.8344, 0.0576], ["Si", 0.9988, 0.3326, 0.0579], ["C", 0.1667, 0.5, 0.0722], ["C", 0.3333, 0.8333, 0.0722], ["C", 0.1667, 1.0, 0.0722], ["C", 0.3333, 0.3333, 0.0722], ["C", 0.5, 0.6667, 0.0722], ["C", 0.5, 0.1667, 0.0722], ["C", 0.6667, 0.5, 0.0722], ["C", 0.8333, 0.8333, 0.0722], ["C", 0.6667, 1.0, 0.0722], ["C", 0.8333, 0.3333, 0.0722], ["C", 0.0, 0.6667, 0.0722], ["C", 0.0, 0.1667, 0.0722], ["Si", 0.1667, 0.5, 0.1157], ["Si", 0.3333, 0.8333, 0.1157], ["Si", 0.1667, 1.0, 0.1157], ["Si", 0.3333, 0.3333, 0.1157], ["Si", 0.5, 0.6667, 0.1157], ["Si", 0.5, 0.1667, 0.1157], ["Si", 0.6667, 0.5, 0.1157], ["Si", 0.8333, 0.8333, 0.1157], ["Si", 0.6667, 1.0, 0.1157], ["Si", 0.8333, 0.3333, 0.1157], ["Si", 0.0, 0.6667, 0.1157], ["Si", 0.0, 0.1667, 0.1157], ["C", 0.1667, 0.6667, 0.1302], ["C", 0.3333, 0.0, 0.1302], ["C", 0.1667, 0.1667, 0.1302], ["C", 0.3333, 0.5, 0.1302], ["C", 0.5, 0.8333, 0.1302], ["C", 0.5, 0.3333, 0.1302], ["C", 0.6667, 0.6667, 0.1302], ["C", 0.8333, 0.0, 0.1302], ["C", 0.6667, 0.1667, 0.1302], ["C", 0.8333, 0.5, 0.1302], ["C", 0.0, 0.8333, 0.1302], ["C", 0.0, 0.3333, 0.1302], ["Si", 0.1667, 0.6667, 0.1736], ["Si", 0.3333, 0.0, 0.1736], ["Si", 0.1667, 0.1667, 0.1736], ["Si", 0.3333, 0.5, 0.1736], ["Si", 0.5, 0.8333, 0.1736], ["Si", 0.5, 0.3333, 0.1736], ["Si", 0.6667, 0.6667, 0.1736], ["Si", 0.8333, 0.0, 0.1736], ["Si", 0.6667, 0.1667, 0.1736], ["Si", 0.8333, 0.5, 0.1736], ["Si", 0.0, 0.8333, 0.1736], ["Si", 0.0, 0.3333, 0.1736], ["C", 1.0, 0.5, 0.1879], ["C", 0.1667, 0.8333, 0.1879], ["C", 0.0, 0.0, 0.1879], ["C", 0.1667, 0.3333, 0.1879], ["C", 0.3333, 0.6667, 0.1879], ["C", 0.3333, 0.1667, 0.1879], ["C", 0.5, 0.5, 0.1879], ["C", 0.6667, 0.8333, 0.1879], ["C", 0.5, 1.0, 0.1879], ["C", 0.6667, 0.3333, 0.1879], ["C", 0.8333, 0.6667, 0.1879], ["C", 0.8333, 0.1667, 0.1879], ["Si", 1.0, 0.5, 0.2314], ["Si", 0.1667, 0.8333, 0.2314], ["Si", 0.0, 0.0, 0.2314], ["Si", 0.1667, 0.3333, 0.2314], ["Si", 0.3333, 0.6667, 0.2314], ["Si", 0.3333, 0.1667, 0.2314], ["Si", 0.5, 0.5, 0.2314], ["Si", 0.6667, 0.8333, 0.2314], ["Si", 0.5, 1.0, 0.2314], ["Si", 0.6667, 0.3333, 0.2314], ["Si", 0.8333, 0.6667, 0.2314], ["Si", 0.8333, 0.1667, 0.2314], ["C", 0.1667, 0.6667, 0.2459], ["C", 0.3333, 0.0, 0.2459], ["C", 0.1667, 0.1667, 0.2459], ["C", 0.3333, 0.5, 0.2459], ["C", 0.5, 0.8333, 0.2459], ["C", 0.5, 0.3333, 0.2459], ["C", 0.6667, 0.6667, 0.2459], ["C", 0.8333, 0.0, 0.2459], ["C", 0.6667, 0.1667, 0.2459], ["C", 0.8333, 0.5, 0.2459], ["C", 0.0, 0.8333, 0.2459], ["C", 0.0, 0.3333, 0.2459], ["H", 0.1667, 0.6667, 0.2705], ["H", 0.3333, 0.0, 0.2705], ["H", 0.1667, 0.1667, 0.2705], ["H", 0.3333, 0.5, 0.2705], ["H", 0.5, 0.8333, 0.2705], ["H", 0.5, 0.3333, 0.2705], ["H", 0.6667, 0.6667, 0.2705], ["H", 0.8333, 0.0, 0.2705], ["H", 0.6667, 0.1667, 0.2705], ["H", 0.8333, 0.5, 0.2705], ["H", 0.0, 0.8333, 0.2705], ["H", 0.0, 0.3333, 0.2705], ["O", 0.1493, 0.813, 0.6688], ["Hf", 0.8439, 0.3194, 0.693], ["O", 0.9876, 0.7771, 0.8192], ["O", 0.9188, 0.6771, 0.7486], ["O", 0.5739, 0.2761, 0.7724], ["O", 0.7388, 0.8056, 0.8426], ["O", 0.8769, 0.3737, 0.8578], ["O", 0.6864, 0.3461, 0.6664], ["O", 0.3838, 0.997, 0.7335], ["O", 0.1312, 0.5174, 0.8939], ["O", 0.1169, 0.6331, 0.79], ["O", 0.3258, 0.7912, 0.9045], ["O", 0.5624, 0.7868, 0.7826], ["Be", 0.4954, 0.8614, 0.9029], ["Hf", 0.7616, 0.4092, 0.8893], ["Hf", 0.8718, 0.82, 0.9329], ["O", 0.7372, 0.7231, 0.8969], ["O", 0.6743, 0.8397, 0.6686], ["Be", 0.2119, 0.9101, 0.74], ["O", 0.7054, 0.5009, 0.7155], ["O", 0.1541, 0.3388, 0.9637], ["Hf", 0.1986, 0.0636, 0.8786], ["O", 0.9705, 0.2384, 0.8934], ["O", 0.4791, 0.9769, 0.667], ["Be", 0.6784, 0.7636, 0.7606], ["Hf", 0.9011, 0.7706, 0.8621], ["Be", 0.4527, 0.6535, 0.7606], ["Hf", 0.2071, 0.8378, 0.8145], ["O", 0.8293, 0.6454, 0.6676], ["O", 0.2607, 0.9884, 0.8456], ["O", 0.3128, 0.5126, 0.775], ["Be", 0.8915, 0.0834, 0.8787], ["Be", 0.4033, 0.5769, 0.9443], ["O", 0.4024, 0.5759, 0.9093], ["Be", 0.6552, 0.7706, 0.8745], ["O", 0.1418, 0.1698, 0.7156], ["O", 0.3764, 0.7096, 0.7378], ["Hf", 0.9163, 0.2069, 0.805], ["O", 0.3488, 0.0728, 0.9101], ["Be", 0.4157, 0.3223, 0.6854], ["O", 0.3108, 0.1458, 0.9635], ["Hf", 0.9512, 0.8607, 0.7715], ["O", 0.8347, 0.1433, 0.9604], ["Be", 0.0191, 0.3683, 0.8708], ["O", 0.007, 0.0062, 0.9612], ["O", 0.1741, 0.9171, 0.7747], ["Hf", 0.9394, 0.5268, 0.8224], ["Be", 0.6871, 0.4945, 0.6796], ["O", 0.9885, 0.002, 0.6701], ["Hf", 0.7875, 0.4512, 0.7559], ["O", 0.717, 0.258, 0.7297], ["Be", 0.8509, 0.5127, 0.9522], ["Hf", 0.577, 0.1009, 0.7551], ["O", 0.1906, 0.8393, 0.9597], ["Hf", 0.3964, 0.8505, 0.7038], ["O", 0.5383, 0.8148, 0.8719], ["O", 0.9909, 0.0063, 0.8613], ["O", 0.638, 0.2115, 0.9098], ["O", 0.1828, 0.7453, 0.7244], ["Be", 0.4813, 0.3229, 0.7908], ["O", 0.3097, 0.6428, 0.9603], ["O", 0.3619, 0.5287, 0.8501], ["O", 0.426, 0.3629, 0.7195], ["Hf", 0.1685, 0.5744, 0.7507], ["Be", 0.495, 0.2116, 0.906], ["O", 0.3232, 0.6524, 0.6703], ["Be", 0.2347, 0.4976, 0.6846], ["O", 0.8468, 0.6633, 0.9637], ["O", 0.8035, 0.149, 0.6645], ["O", 0.5134, 0.4607, 0.8089], ["O", 0.9219, 0.0111, 0.8], ["O", 0.9259, 0.2007, 0.712], ["Be", 0.7436, 0.9834, 0.9404], ["O", 0.3169, 0.247, 0.7843], ["O", 0.992, 0.4945, 0.6673], ["Hf", 0.1489, 0.6494, 0.9305], ["O", 0.8614, 0.9963, 0.9139], ["Be", 0.8792, 0.9751, 0.8342], ["O", 0.329, 0.1798, 0.6682], ["O", 0.7545, 0.7231, 0.7862], ["O", 0.7121, 0.8427, 0.961], ["O", 0.0827, 0.9096, 0.7191], ["Hf", 0.2747, 0.3752, 0.8154], ["Be", 0.1046, 0.0333, 0.6969], ["Hf", 0.602, 0.8926, 0.8208], ["O", 0.5647, 0.626, 0.7424], ["O", 0.8023, 0.5598, 0.8566], ["O", 0.1627, 0.347, 0.6674], ["O", 0.3903, 0.8244, 0.8261], ["Be", 0.0869, 0.2683, 0.7009], ["O", 0.8915, 0.3697, 0.7869], ["Be", 0.5979, 0.0924, 0.9343], ["O", 0.8172, 0.8898, 0.7392], ["Hf", 0.2554, 0.3138, 0.7475], ["O", 0.2828, 0.2531, 0.8515], ["O", 0.1873, 0.4349, 0.7179], ["Hf", 0.9908, 0.6946, 0.7034], ["Hf", 0.3001, 0.6683, 0.8664], ["O", 0.4856, 0.0424, 0.9615], ["O", 0.5251, 0.4736, 0.6676], ["O", 0.0328, 0.8558, 0.9009], ["Hf", 0.7884, 0.9828, 0.7017], ["O", 0.2157, 0.2355, 0.9086], ["O", 0.6737, 0.0734, 0.7934], ["Hf", 0.0365, 0.1919, 0.9334], ["O", 0.6087, 0.9627, 0.924], ["O", 0.0028, 0.5203, 0.9646], ["Be", 0.3292, 0.029, 0.9467], ["O", 0.7091, 0.3735, 0.9624], ["Hf", 0.3782, 0.4062, 0.8865], ["Be", 0.6719, 0.5769, 0.8027], ["O", 0.907, 0.5528, 0.9171], ["O", 0.6107, 0.9719, 0.7209], ["O", 0.9632, 0.4898, 0.7254], ["O", 0.7719, 0.5106, 0.799], ["O", 0.1235, 0.6716, 0.8485], ["O", 0.0768, 0.3483, 0.8355], ["O", 0.0911, 0.2748, 0.7788], ["Be", 0.5677, 0.5098, 0.7248], ["O", 0.8054, 0.0683, 0.8453], ["O", 0.5405, 0.3645, 0.8915], ["O", 0.4876, 0.5227, 0.9624]]}, "definitions": "The barrier for holes is the channel's valence edge less the insulator's, and that for electrons is the insulator's conduction edge less the channel's. By our own rule, the glass's valence edge passes over one filled level for every 20 anions, which in oxides usually puts it 0.2 to 0.7 eV under the highest, and with nitrogen can put it further. Its conduction edge passes over up to as many empty levels that are spread over fewer than ten atoms.", "run_times": ["r²SCAN and HSE06 on the channel's crystal (8 atoms): 8 s on 16 vCPUs (Intel Xeon).", "melt, quench and vibrations of the glass with PET-MAD, 6 runs (115 atoms): 3,082 to 3,896 s each on 4 vCPUs (AMD EPYC).", "r²SCAN relaxation of the glass in the DFT code, 6 runs (115 atoms): 161 to 520 s each on 16 vCPUs (AMD EPYC, Intel Xeon).", "levels of the glass in the DFT code, once with HSE06 and twice with dielectric-dependent PBE0, 6 runs (115 atoms): 367 to 739 s each on 16 vCPUs (AMD EPYC, Intel Xeon).", "melt and quench of the insulator on the channel with PET-MAD, 10 runs (290 atoms): 1,060 to 2,230 s each on 16 vCPUs (AMD EPYC, Intel Xeon).", "r²SCAN relaxation of the stack in the DFT code, 10 runs (386 atoms): 201 to 643 s each on 16 vCPUs (AMD EPYC, Intel Xeon)."]}